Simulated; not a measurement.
{"formula": "CsK(BF4)2", "space_group": "R-3m", "property": "spin–orbit splittings at the band edges", "method": {"name": "r²SCAN with spin–orbit coupling", "program": "dft", "known_error": "In our tests on 11 semiconductors with no atom heavier than tellurium, r²SCAN's split-off energies were typically 5% under the measured ones (in Carrier and Wei, arXiv:cond-mat/0403409), while its gaps are usually too narrow, and its spin splittings have had only one test against measurement (Sakano et al., arXiv:1205.3005)."}, "notes": ["The bands, and so the gap, were made self-consistent with spin–orbit coupling, with no atom moved.", "The crystal has an inversion, which with time reversal keeps every level twofold, so no band's spins are split.", "The remaining notes are on the crystal's structure and ground state.", "The gap of a halide in r²SCAN is typically 25 to 35% too narrow, by our tests."], "values": {"r²SCAN_gap_without_the_coupling_eV": 9.02, "r²SCAN_gap_with_the_coupling_eV": 9.02, "valence_top_at": "Γ", "conduction_bottom_at": "Γ", "valence_spin_splitting_meV": 0, "valence_spin_splitting_coefficient_α_eV_Å": 0, "conduction_spin_splitting_meV": 0, "conduction_spin_splitting_coefficient_α_eV_Å": 0}, "structure": {"cell": {"a": 5.577, "c": 20.766}, "sites": [["Cs", "3a", 0, 0, 0], ["K", "3b", 0, 0, 0.5], ["B", "6c", 0, 0, 0.2335], ["F", "6c", 0, 0, 0.1661], ["F", "18h", 0.1367, 0.8633, 0.2565]], "relaxed_in": "r²SCAN", "starting_structure": "a calculated one, made by putting other elements into a structure from the Materials Project or the Crystallography Open Database and relaxing it with the learned potential PET-OMat"}, "ground_state": {"method": "r²SCAN", "program": "dft", "energy_above_hull_meV_per_atom": 1, "magnetic_order": "none"}, "notes_on_the_results": {"notes": ["Without the coupling, neither edge is a threefold level that lies clear of the other bands, so no split-off energy is given."]}, "run_times": {"this_property": ["r²SCAN+SOC single point with band energies (12 atoms, 4×4×4 k-mesh, with a search for the band edges over many further k-points): 5 s on 16 vCPUs (Intel Xeon)."]}}